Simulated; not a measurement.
{"formula": "Pd2CrTe6", "space_group": "C2/m", "property": "magnetocrystalline anisotropy and orbital moments", "method": {"name": "r²SCAN with spin–orbit coupling, in the projected form, by second variation, summed by tetrahedra", "program": "dft", "known_error": "On 20 ferromagnetic metals in our tests, given their measured structures and orders, it had the measured easy direction for 16 and the anisotropy constant within a factor of two for 10, but another order can reverse its sign. r²SCAN has no unique form for spins that can tilt. On 60 random magnets with small cells, in the DFT code but with smearing, older PAW data and coarser k-meshes, the spin–orbit part in its multicollinear form, which we trust less, differed from the projected form's by a median of 21%, and had the other sign for 6. In the projected form, second variation came within 10% of self-consistent runs for 56 of the 58 of those that had both."}, "notes": ["The anisotropy is for 0 K, and includes the dipolar energy. We haven't tested the orbital moments against measurements.", "An element's sites are numbered as they come in the structure.", "The remaining notes are on the crystal's structure and ground state.", "r²SCAN+rVV10 can give a metal moments that are too large, or that the real one lacks, and can choose the wrong order."], "caution": "The crystal's structure or ground state is in some doubt; see the notes after the results.", "structure": {"cell": {"a": 12.149, "b": 3.981, "c": 12.393, "beta": 126.29}, "sites": [["Pd", "4i", 0.3336, 0, 0.6688], ["Cr", "2a", 0, 0, 0], ["Te", "4i", 0.0965, 0, 0.4241], ["Te", "4i", 0.2445, 0, 0.2435], ["Te", "4i", 0.4212, 0, 0.09]], "relaxed_in": "r²SCAN+rVV10", "starting_structure": "a calculated one from the Alexandria database"}, "values": {"anisotropy_constant_MJ_per_m3": 0.5, "anisotropy_energy_meV_per_magnetic_atom": 0.75, "easy_axis": "[1 0 0.39]", "hard_axis": "[104]", "direction_is_clear_of_the_k_point_error": true, "spin_magnetisation_T": 0.13, "orbital_moments_μB": {"spins along [1 0 0.39]": {"Cr": 0.023, "Te1": -0.001, "Te2": 0.007, "Te3": 0.015}, "spins along b": {"Cr": -0.005, "Te1": -0.002, "Te2": 0.004, "Te3": 0.008}}}, "ground_state": {"method": "r²SCAN+rVV10", "program": "dft", "energy_above_hull_meV_per_atom": 48, "magnetic_order": "ferromagnetic", "kind_of_order_is_decided_in_this_method": false}, "notes_on_the_results": {"notes": ["Spin–orbit coupling is added to the collinear state by second variation. In r²SCAN the spin moments within atomic spheres are Cr 3.02, Te2 −0.07, Te3 −0.11 μB.", "The easiest direction is [1 0 0.39]. Spins along b cost 0.75 meV per magnetic atom more, and along [104], the hardest, 1.59. The barrier between the first two is K = 0.50 MJ/m³, to within about 0.05 from the k-points and how they are summed.", "In meV per magnetic atom, the energy along b less that along [1 0 0.39] is made of +0.68 from spin–orbit coupling in second variation with smearing, +0.09 from removing the smearing and −0.02 from the dipolar fields between the atoms (without a sample's shape). Half the change in each element's spin–orbit energy is Pd −0.05, Cr −0.08, Te +0.71. That splits what two elements cause together equally between them, and would add up to the first part if second order were exact.", "Orbital moments are means over a site's atoms, projected on orthogonalised (Löwdin) atomic orbitals, in second variation, and positive where parallel to the atom's spin.", "The anisotropy field 2|K|/M would be 9.4 T and the hardness 5.94, but no field, magnetic hardness or energy product is given as a value where μ₀M is under 0.2 T.", "The dipolar part is summed over the spin density of the run without spin–orbit coupling. It leaves out each atom's field on itself, taking an atom to be all the points that lie nearest to it.", "In its projected form, r²SCAN sees the spin density only along the direction that is being tested, so a tilt of the spins away from that direction has no exchange field.", "The finest k-mesh has 6,075 points. The directions' energies are summed on it by tetrahedra, which have no smearing but converge more slowly with the k-mesh. The density, the spin and orbital moments and the elements' shares have a Gaussian smearing of 0.1 eV. The PAW data and the cutoff, of 528 eV, are the defaults of the DFT code.", "The remaining notes are on the crystal's structure and ground state.", "The magnetic order is undecided, since an opposed order that is relaxed from the starting structure is too close to parallel spins to rank.", "A state with opposed spins, in a cell of another shape, lies about as low, and the real crystal may be in it.", "Spin–orbit coupling takes the ground state's density of states at the Fermi level from 0.32 to 0.26 per eV per atom."]}, "run_times": {"this_property": ["r²SCAN single point (9 atoms, 225 k-points, spin-polarised): 5.2 min on 8 vCPUs (Intel Xeon).", "NumPy and SciPy, dipolar sum over the spin density: 10 s on 8 vCPUs (Intel Xeon).", "r²SCAN single point with force-theorem magnetic anisotropy, continued from the converged state, 2 runs (9 atoms, 225 k-points, spin-polarised): 12 min (6,075-point k-mesh for the non-self-consistent bands) and 22 min (1,800-point k-mesh for the non-self-consistent bands) on 8 vCPUs (Intel Xeon).", "Together these used 5.3 vCPU-hours."]}}